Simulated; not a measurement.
{"formula": "MgPd3Au12", "space_group": "P4/mmm", "property": "optical response and colour of a metal", "method": {"name": "r²SCAN", "program": "dft", "known_error": "In our tests on 21 metals, its reflectance near 633 nm missed the measured one by 4 percentage points in the median, but by 19 to 28 in copper, TiN and AuAl₂, and in an earlier test by 38 in VN."}, "notes": ["The spectrum is that of independent particles, without local fields or spin–orbit coupling. The free electrons' damping isn't calculated, but taken as 0.1 eV. The transitions between bands are smeared by 0.1 eV, and their lifetimes, which would smooth peaks and dips, are left out.", "A reflectance is a flat surface's at normal incidence, and the colour is that of its mirror reflection in daylight. They and ε are means over polarisations. The film is free-standing and has that mean ε, and the sunlight is AM1.5G. The sphere is far smaller than the wavelength, and a value for a range is a mean over photon energy.", "r²SCAN puts the filled d bands of Au too high, so any transitions from them begin too low, in a true metal by some tenths of an eV.", "The lowest plasmon is taken as the first energy at which ε₁ rises through zero with an ε₂ under 2, or under 5 if that zero is sharp."], "values": {"unscreened_plasma_energy_of_free_electrons_eV": 6.45, "least_unscreened_plasma_energy_over_polarisations_eV": 6.32, "polarisation_of_plasmon_and_onset": "none, as they are those of the mean ε", "lowest_plasmon_eV": null, "interband_onset_eV": null, "reflectance_percent": {"450 nm": 53, "550 nm": 54, "633 nm": 63, "650 nm": 65}, "permittivity_at_633_nm": {"ε1": -8.0, "ε2": 11}, "interband_ε2": {"0.5 eV": 44, "0.75 eV": 22, "1 eV": 17, "1.25 eV": 16, "1.5 eV": 13, "2 eV": 10, "3 eV": 9.1, "5 eV": 5.1}, "plasmonic_quality_−ε1/ε2_at_633_nm": 0.76, "colour_CIELAB": {"L*": 79, "a*": 4, "b*": 3, "C*": 5}, "sunlight_absorbed_by_an_opaque_piece_percent": 29, "daylight_through_a_10_nm_film_percent": 36, "width_of_hyperbolic_range_eV": 0.0, "absorption_of_a_small_sphere_in_water_um2_per_um3": {"400 to 700 nm": 24, "700 to 1350 nm": 4.1}, "mean_interband_ε2_from_800_to_2500_nm": 20}, "structure": {"cell": {"a": 4.085, "c": 16.238}, "sites": [["Mg", "1a", 0, 0, 0], ["Pd", "1b", 0, 0, 0.5], ["Pd", "2g", 0, 0, 0.2514], ["Au", "1c", 0.5, 0.5, 0], ["Au", "1d", 0.5, 0.5, 0.5], ["Au", "2h", 0.5, 0.5, 0.2511], ["Au", "4i", 0, 0.5, 0.1259], ["Au", "4i", 0, 0.5, 0.3757]], "relaxed_in": "r²SCAN", "starting_structure": "a calculated one from the Alexandria database"}, "ground_state": {"method": "r²SCAN", "program": "dft", "energy_above_hull_meV_per_atom": 16, "magnetic_order": "none"}, "notes_on_the_results": {"notes": ["The free electrons' plasma energy is 6.45 eV (6.5 across c and 6.3 along c). The mean ε₁ first rises through zero at 5.75 eV, but with an ε₂ of 4.4 that is too damped to count as a plasmon. With such a loss a zero counts only if its width is under a fifth of its energy, and this one's width is more than that energy. The mean ε has no plasmon up to 24 eV.", "The mean ε₂ of the transitions between bands is already over 1 at 0.3 eV, the lowest energy that is looked at, so no onset is given.", "The absorption of a small sphere of it in water has no strong, clear peak between 0.5 and 5 eV, but rises to 79 μm² per μm³ by 5 eV. The sphere's plasmon needs ε₁ near −3.5 and a small ε₂."]}, "run_times": {"this_property": ["r²SCAN single point with independent-particle optics (16 atoms, 256 k-points, 128-point k-mesh for the optics, 245 bands, k·p interpolation between the k-points): 3.7 min on 4 vCPUs (Intel Xeon)."]}}